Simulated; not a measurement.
{"formula": "La5Y3P8", "space_group": "R-3m", "property": "electric field gradients and quadrupole couplings", "method": {"name": "r²SCAN+rVV10", "program": "dft", "known_error": "These runs use's own PAW data, which differ from the ground state's."}, "notes": ["The gradients are for atoms at rest. Vzz is the tensor's principal value of largest size. A coupling is the size of eQVzz/h, for the isotope's tabulated quadrupole moment Q (Stone, IAEA, INDC(NDS)-0833, 2021). A site's number counts its element's sites in the structure's order."], "caution": "The crystal's structure or ground state is in some doubt; see the notes after the results.", "structure": {"cell": {"a": 8.359, "c": 20.46}, "sites": [["La", "3a", 0, 0, 0], ["La", "3b", 0, 0, 0.5], ["La", "9d", 0.5, 0, 0.5], ["Y", "9e", 0.5, 0, 0], ["P", "6c", 0, 0, 0.2544], ["P", "18h", 0.1635, 0.8365, 0.5865]], "relaxed_in": "r²SCAN+rVV10", "starting_structure": "a calculated one from the Alexandria database"}, "values": {"sites": {"La1": {"Vzz_1e21_V_per_m2": 0.35, "asymmetry": 0.0, "Vzz_axis": "along c", "isotope": "139La", "quadrupole_coupling_size_MHz": 1.73, "highest_NQR_line_MHz": 0.37}, "La2": {"Vzz_1e21_V_per_m2": -0.37, "asymmetry": 0.0, "Vzz_axis": "along c", "isotope": "139La", "quadrupole_coupling_size_MHz": 1.86, "highest_NQR_line_MHz": 0.398}, "La3": {"Vzz_1e21_V_per_m2": 0.12, "asymmetry": 0.46, "Vzz_axis": "at 25° to its shortest bond (to P)", "isotope": "139La", "quadrupole_coupling_size_MHz": 0.619, "highest_NQR_line_MHz": 0.13}, "Y": {"Vzz_1e21_V_per_m2": 0.3, "asymmetry": 0.09}, "P1": {"Vzz_1e21_V_per_m2": 0.0}, "P2": {"Vzz_1e21_V_per_m2": -0.94, "asymmetry": 0.0}}}, "ground_state": {"method": "r²SCAN+rVV10", "program": "dft", "energy_above_hull_meV_per_atom": 21, "magnetic_order": "none"}, "notes_on_the_results": {"notes": ["At P1, Vzz is under 0.005 in size, and is counted as zero.", "At Y and P2, a coarser mesh of k-points may change the gradient by up to a quarter, or by 0.04 × 10²¹ V/m² where it is small.", "The remaining notes are on the crystal's structure and ground state.", "The ground state's bands, in r²SCAN+rVV10, touch or overlap only slightly, and that functional can close a real gap."]}, "run_times": {"this_property": ["r²SCAN+rVV10 single point with electric field gradients (16 atoms, 8×8×8 k-mesh): 92 s on 4 vCPUs (Intel Xeon).", "r²SCAN+rVV10 single point with electric field gradients on a coarser k-mesh as a check (16 atoms, 6×6×6 k-mesh): 54 s on 4 vCPUs (Intel Xeon).", "Together these used 9.7 vCPU-minutes."]}}